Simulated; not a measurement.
{"formula": "CsTl", "space_group": "Fddd", "property": "band gap", "method": {"name": "HSE06, without phonons or spin–orbit coupling, but for the values that name the coupling", "program": "dft", "known_error": "In our tests on 27 semiconductors to which it gave under 1 eV, HSE06 missed the measured gap by 0.2 eV on average."}, "notes": ["The change that spin–orbit coupling makes to the gap is from HSE06 made self-consistent with it.", "Coordinates of k are in the reciprocal axes of the conventional cell."], "caution": "The crystal's structure or ground state is in some doubt; see the notes after the results.", "structure": {"origin_choice": 2, "cell": {"a": 9.43, "b": 15.169, "c": 32.697}, "sites": [["Cs", "16f", 0.125, 0.2538, 0.125], ["Cs", "16g", 0.125, 0.125, 0.2749], ["Cs", "16g", 0.125, 0.125, 0.466], ["Tl", "16f", 0.125, 0.5027, 0.125], ["Tl", "32h", 0.0596, 0.3719, 0.9283]], "relaxed_in": "r²SCAN", "starting_structure": "a calculated one from the Open Quantum Materials Database"}, "values": {"band_gap_eV": 0.53, "gap_type": "indirect", "valence_top_at": "Γ", "conduction_bottom_at": "zone-boundary point k = (0, 1, 1)", "least_direct_gap_eV": 0.6, "least_direct_gap_at": "Γ", "band_gap_with_spin_orbit_eV": 0.52, "gap_type_with_spin_orbit": "direct, or nearly so", "least_direct_gap_with_spin_orbit_eV": 0.52}, "ground_state": {"method": "r²SCAN", "program": "dft", "energy_above_hull_meV_per_atom": 0, "band_gap_eV": 0.46, "band_gap_with_spin_orbit_eV": 0.43, "magnetic_order": "none"}, "notes_on_the_results": {"notes": ["The coupling changes the ground state's gap by at most a third, and on average narrows its direct gaps by under a third of the least one, so the bands are taken not to be inverted by it.", "The remaining notes are on the crystal's structure and ground state.", "The ground state's band edges weren't searched for again with spin–orbit coupling, so its gap with that may be too wide."]}, "run_times": {"this_property": ["HSE06 single point with band energies (24 atoms, 9 k-points, bands at 5 k-points): 50 s on 32 vCPUs (AMD EPYC).", "HSE06+SOC single point with band energies (24 atoms, 9 k-points, bands at 2 k-points): 3.8 min on 32 vCPUs (AMD EPYC).", "Together these used 2.5 vCPU-hours."]}}